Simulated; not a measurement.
{"material": "amorphous As₃₅Sb₃₀Se₃₅", "family": "infrared chalcogenide glasses", "design": {"base": "As", "second": "Sb", "second_percent": 30, "third": "Se", "third_percent": 35, "fourth": null, "fourth_percent": 0}, "nominal_atomic_percent": {"As": 35.0, "Sb": 30.0, "Se": 35.0}, "method": "One cell of this glass, which learned potentials quenched from the melt and DFT then relaxed. One cell's values scatter about the glass's. The melts were cooled under a load, which was chosen to bring six trial glasses near their measured densities. So fast a quench leaves more disorder than a real glass has, and the composition may really crystallise or unmix. VASP then calculated the cells in r²SCAN+rVV10 at one k-point, without spin. A cell counts as relaxed if no force is over 0.15 eV/Å. A learned potential proposes how the ions follow a strain or a field, and directions in which it slides are pinned. That can leave one cell's modulus a fifth too high. The moduli are Voigt's averages, an upper bound. Neighbours are counted within 0.4 Å of the sum of their covalent radii but not across four-membered rings, and their means are over the atoms. The mean bond length averages each kind of bond's median. The formation energy is from the elements' crystals and molecules, whose runs had their own cutoff and k-meshes, with no correction. The electrons' responses are plain r²SCAN's. The spectrum is of independent electrons on a finer mesh, with the empty bands raised by HSE06's shift. Tauc's line is fitted where α is 100,000 to 400,000 per cm. The index is at 1550 nm, from that spectrum alone. The index leaves out the defects' absorption, below the Tauc gap or under 0.25 eV in r²SCAN. A nearly gapless cell's index can be a fifth from the others'.", "check_against_measurements": {"summary": "Against measurements on chalcogenide films and glasses, this method's mean error, and its root-mean-square error in a change, were: density 3% low and 4% (32 cases, and 1 with no value); Young's modulus 14% low and 20% (32 cases); index 7% high and 11% (18 cases); dielectric constant κ 4% high and 24% (8 cases, and 2 with no value); Tauc gap 22% low and 29% (27 cases). Over amorphous materials of all sorts, they were 1% high and 2% for 50 bond lengths, and 1% high and 13% for 53 coordination numbers. Between like materials the Tauc gap did no better than predicting no change. There were too few cases to judge dielectric constant κ. No formation energy or thermal conductivity was compared.", "properties": {"density": {"bar": "met", "least_change_taken_as_resolved": "10%"}, "Young's modulus": {"bar": "missed, with an error in a change of 20%, against a bar of 13% and 44% for predicting no change", "least_change_taken_as_resolved": "22%"}, "refractive index": {"bar": "missed, with an error in a change of 11%, against a bar of 3.5% and 22% for predicting no change", "least_change_taken_as_resolved": "13%"}, "mean bond length": {"bar": "missed, with an error in a change of 2.7% among films, against a bar of 2% and 22% for predicting no change", "least_change_taken_as_resolved": "4%"}, "mean coordination number": {"bar": "missed, with an error in a change of 13% (15% among films), against a bar of 10% and 69% for predicting no change", "least_change_taken_as_resolved": "17%"}}, "failed": {"Tauc gap, between like materials": "an error in a change of 29%, against a bar of 9% and 24% for predicting no change"}}, "atoms_in_the_cell": {"As": 35, "Sb": 29, "Se": 35}, "density_g_per_cm3": 5.283, "youngs_modulus_gpa": 28.189, "mean_coordination": 2.727, "mean_bond_length_angstrom": 2.608, "formation_energy_ev_per_atom": -0.026, "refractive_index": 4.285, "tauc_gap_ev": 0.735, "bulk_modulus_gpa": 20.857, "shear_modulus_gpa": 11.057, "hse06_gap_between_levels_at_gamma_ev": 0.666, "failures": ["It gave no response to a field. Its gap in r²SCAN is under 0.25 eV, which is too narrow for a finite field."], "structure_from_the_learned_potential": {"cubic_cell_side_angstrom": 14.059, "positions_angstrom": {"As": [[11.868, 10.009, 3.391], [6.055, 6.578, 10.418], [9.64, 5.66, 4.63], [7.927, 0.954, 1.531], [1.995, 0.357, 10.524], [7.853, 4.113, 3.711], [0.364, 12.451, 7.834], [9.802, 10.626, 4.613], [6.819, 4.493, 7.259], [5.073, 13.138, 12.354], [11.89, 2.005, 7.537], [10.763, 11.036, 12.67], [2.804, 13.975, 12.786], [0.967, 3.899, 7.265], [12.293, 11.609, 6.963], [0.423, 2.257, 10.576], [8.016, 5.24, 9.297], [13.558, 10.542, 5.119], [5.548, 3.902, 4.666], [8.312, 8.893, 3.55], [10.354, 4.225, 0.391], [0.697, 12.427, 4.018], [8.196, 2.957, 0.072], [0.233, 1.726, 8.153], [7.082, 2.136, 7.951], [9.864, 14.044, 0.391], [8.25, 7.467, 5.586], [10.745, 8.597, 13.082], [10.022, 11.66, 0.928], [13.57, 11.31, 0.239], [12.143, 12.072, 2.117], [7.377, 8.452, 11.255], [8.611, 11.501, 11.541], [0.087, 0.34, 5.348], [8.141, 2.932, 10.048]], "Sb": [[10.202, 11.682, 9.359], [3.873, 2.222, 13.553], [6.931, 12.179, 2.9], [13.163, 5.784, 2.699], [13.317, 8.411, 12.202], [2.151, 4.546, 11.029], [4.359, 10.485, 11.699], [0.151, 12.424, 10.588], [10.51, 8.716, 6.425], [12.645, 4.407, 6.039], [1.891, 8.258, 1.375], [8.735, 0.095, 11.969], [2.543, 6.367, 4.717], [8.984, 1.678, 3.896], [0.297, 2.321, 3.538], [12.331, 1.098, 1.158], [13.671, 6.775, 8.901], [3.579, 7.334, 11.606], [5.12, 7.368, 8.006], [11.557, 13.956, 5.834], [3.023, 11.743, 5.328], [10.878, 2.783, 9.919], [3.806, 0.56, 3.568], [4.591, 9.782, 0.465], [9.836, 7.402, 10.853], [7.503, 11.565, 6.518], [3.739, 12.176, 8.895], [4.588, 1.929, 9.023], [7.663, 7.761, 13.828]], "Se": [[6.169, 9.949, 4.071], [2.86, 7.917, 9.086], [9.3, 5.216, 12.304], [1.861, 1.034, 1.884], [11.014, 2.898, 2.931], [11.041, 0.314, 10.802], [5.579, 10.587, 8.026], [1.616, 11.023, 1.262], [5.729, 13.768, 10.086], [4.471, 4.799, 7.782], [5.051, 2.642, 2.635], [3.425, 13.826, 6.927], [5.099, 7.181, 0.099], [13.557, 13.52, 13.384], [13.579, 6.825, 5.047], [4.744, 3.364, 11.246], [7.273, 4.698, 1.457], [1.946, 5.5, 2.365], [12.109, 2.947, 13.381], [1.805, 3.794, 13.473], [8.774, 13.344, 7.982], [11.441, 5.6, 8.048], [6.55, 13.618, 5.078], [13.443, 5.818, 11.342], [1.803, 10.56, 7.389], [2.187, 3.257, 5.28], [8.969, 9.517, 8.363], [1.723, 10.548, 11.535], [10.452, 6.744, 2.722], [2.501, 8.857, 3.808], [12.798, 9.096, 9.639], [5.176, 6.159, 4.071], [13.37, 7.935, 1.223], [4.647, 12.842, 1.817], [7.115, 10.364, 0.301]]}}, "structure_relaxed_by_dft": {"cubic_cell_side_angstrom": 14.099, "positions_angstrom": {"As": [[11.91, 9.997, 3.373], [6.251, 6.199, 10.841], [9.666, 5.759, 4.505], [7.947, 0.95, 1.53], [1.962, 0.342, 10.568], [7.816, 4.185, 3.644], [0.291, 12.541, 7.842], [9.798, 10.664, 4.479], [7.516, 4.662, 7.21], [5.074, 13.269, 12.449], [11.777, 1.961, 7.579], [10.926, 11.077, 12.678], [2.738, 14.06, 12.876], [0.674, 3.909, 7.226], [12.229, 11.66, 6.936], [0.309, 2.198, 10.597], [8.326, 5.121, 9.394], [13.568, 10.574, 5.155], [5.657, 3.972, 4.898], [8.302, 8.954, 3.408], [10.421, 4.23, 0.444], [0.656, 12.475, 4.04], [8.25, 2.975, 0.079], [0.078, 1.695, 8.183], [7.249, 2.292, 7.794], [9.898, 14.063, 0.367], [8.257, 7.542, 5.456], [10.876, 8.633, 13.14], [10.075, 11.658, 0.881], [13.629, 11.333, 0.339], [12.137, 12.111, 2.177], [7.458, 8.347, 11.212], [8.713, 11.429, 11.617], [0.065, 0.35, 5.427], [8.224, 2.775, 10.033]], "Sb": [[10.216, 11.718, 9.358], [3.758, 2.298, 13.65], [6.96, 12.307, 2.862], [13.168, 5.749, 2.55], [13.459, 8.472, 12.151], [2.376, 4.609, 10.908], [4.404, 10.626, 11.881], [0.175, 12.4, 10.624], [10.507, 8.845, 6.374], [12.382, 4.319, 5.996], [1.947, 8.219, 1.509], [8.734, 14.079, 11.988], [2.378, 6.324, 4.886], [8.961, 1.754, 3.904], [0.296, 2.359, 3.626], [12.402, 1.084, 1.093], [13.767, 6.865, 8.807], [3.787, 7.329, 11.367], [5.44, 6.63, 8.215], [11.556, 14.007, 5.766], [2.966, 11.768, 5.431], [10.951, 2.69, 10.023], [3.768, 0.51, 3.667], [4.553, 9.838, 0.606], [9.971, 7.386, 10.947], [7.496, 11.652, 6.534], [3.882, 12.247, 8.987], [4.683, 2.152, 8.794], [7.709, 8.013, 13.853]], "Se": [[6.167, 10.063, 3.976], [3.263, 8.024, 8.931], [9.47, 5.162, 12.344], [1.847, 1.093, 1.934], [11.03, 2.884, 2.916], [11.129, 0.255, 10.948], [5.455, 10.601, 7.748], [1.611, 11.053, 1.42], [5.803, 13.746, 10.177], [3.839, 4.584, 8.018], [4.905, 2.717, 2.909], [3.25, 13.89, 7.025], [5.192, 7.31, 0.243], [13.599, 13.531, 13.43], [13.453, 6.7, 4.94], [4.738, 3.27, 11.263], [7.133, 4.652, 1.368], [1.943, 5.497, 2.45], [12.192, 2.988, 13.419], [1.791, 3.939, 13.414], [8.71, 13.437, 8.082], [11.503, 5.73, 8.037], [6.559, 13.715, 5.068], [13.589, 5.952, 11.276], [1.714, 10.621, 7.478], [2.109, 3.234, 5.384], [8.992, 9.549, 8.362], [1.769, 10.583, 11.62], [10.458, 6.819, 2.567], [2.412, 8.829, 3.963], [12.873, 9.174, 9.619], [5.079, 6.212, 4.383], [13.465, 7.955, 1.168], [4.699, 13.031, 1.78], [7.007, 10.591, 0.057]]}}, "run_times": ["melt and quench on a learned NEP in LAMMPS, and an anneal on PET-MAD-S 1.6, 6 runs (98 to 102 atoms): 772 to 1,178 s each on 4 vCPUs (AMD EPYC, Intel Xeon).", "r²SCAN+rVV10 relaxation in VASP, 6 runs (98 to 102 atoms): 893 to 2,186 s each on 16 vCPUs (AMD EPYC, Intel Xeon).", "r²SCAN response to a field in VASP, 2 runs (98 to 99 atoms): 2,693 to 8,177 s each on 16 vCPUs (AMD EPYC).", "r²SCAN+rVV10 force constants in VASP, 2 runs (98 to 99 atoms): 541 to 872 s each on 16 vCPUs (AMD EPYC, Intel Xeon).", "r²SCAN+rVV10 elastic constants in VASP, 6 runs (98 to 102 atoms): 803 to 1,860 s each on 16 vCPUs (AMD EPYC, Intel Xeon).", "HSE06 levels in VASP, 4 runs (98 to 99 atoms): 217 to 254 s each on 16 vCPUs (AMD EPYC).", "r²SCAN optical spectrum in VASP, 4 runs (98 to 99 atoms): 516 to 1,262 s each on 16 vCPUs (AMD EPYC).", "r²SCAN response to a field in VASP, with no result, 2 runs: 85 to 3,947 s each on 16 vCPUs (AMD EPYC, Intel Xeon)."]}